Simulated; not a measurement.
{"formula": "Pd3Cd2In", "space_group": "Cmmm", "property": "relaxed structure and formation energy", "method": {"name": "r²SCAN", "program": "dft", "known_error": "On alloys and other crystals with few anions or none in our tests, it missed measured formation enthalpies by 0.05 eV per atom and volumes by 1.5% on average. Its competing phases and elements may have used any of our builds. Put on one zero, their energies agreed within 0.13 meV per atom in nine of ten, but about one magnetic run in fifty ended in another state."}, "notes": ["A learned potential took the relaxation's first steps, and DFT finished it. No distortion of lower symmetry was looked for, except any that an order of spins or orbitals brings, so the crystal may be unstable against one.", "The hull is built from a list of measured and predicted phases of these elements, in the same method. Most of those were relaxed by a learned potential and then loosely by DFT, which in a few left the potential's cell as it was.", "In our tests the cohesive energies of 22 transition metals missed by 0.4 eV per atom on average, and a compound carries its elements' errors in proportion.", "The states at the Fermi level are averaged over about 0.1 eV.", "A label such as Pd1 counts that element's sites, in the structure's order.", "The formation energy is relative to fcc Pd (ferromagnetic in r²SCAN, unlike the real metal; the moments lower that metal by about 10 meV per Pd atom), hcp Cd and tetragonal In.", "Our list of phases has no other structure of this formula, so none was compared."], "values": {"formation_energy_eV_per_atom": -0.508, "energy_above_hull_meV_per_atom": 2, "cohesive_energy_eV_per_atom": 3.31, "band_gap_eV": 0.0, "states_at_fermi_level_per_eV_per_atom": 0.35, "unenhanced_sommerfeld_coefficient_mJ_per_K2_per_mol_of_atoms": 0.82, "density_g_per_cm3": 10.66, "volume_Å3_per_atom": 17.11, "magnetic_order": "none", "dimensions_of_bonding": 3, "is_polar": false, "nearest_neighbours_Å": {"Pd–In": 2.76, "Pd–Cd": 2.81}, "neighbours": {"Pd1": "4 In at 2.81 Å, 4 Cd at 2.85 Å and 6 Pd (4 at 3.19 and 2 at 3.26 Å)", "Pd2": "2 In at 2.76 Å, 6 Cd (4 at 2.81 and 2 at 2.83 Å) and 6 Pd (2 at 3.19, 2 at 3.26 and 2 at 3.33 Å)", "Cd": "8 Pd (4 at 2.81, 2 at 2.83 and 2 at 2.85 Å), 4 Cd (2 at 3.17 and 2 at 3.26 Å) and 2 In at 3.27 Å", "In": "8 Pd (4 at 2.76 and 4 at 2.81 Å), 2 In at 3.26 Å and 4 Cd at 3.27 Å"}, "lowest_mixture_of_other_formulas": [{"formula": "Pd2CdIn", "space_group": "Fm-3m", "share_of_atoms": 0.667, "formation_energy_eV_per_atom": -0.536, "structure_is_from": "the Materials Project"}, {"formula": "PdCd", "space_group": "P4/mmm", "share_of_atoms": 0.333, "formation_energy_eV_per_atom": -0.46, "structure_is_from": "the Materials Project"}], "energy_above_that_mixture_meV_per_atom": 2}, "structure": {"cell": {"a": 4.58, "b": 13.74, "c": 3.263}, "sites": [["Pd", "2a", 0, 0, 0], ["Pd", "4i", 0, 0.3382, 0], ["Cd", "4j", 0, 0.1703, 0.5], ["In", "2c", 0.5, 0, 0.5]], "relaxed_in": "r²SCAN", "before_relaxation": {"source": "a calculated one from the Alexandria database", "space_group": "Cmmm", "cell": {"a": 4.712, "b": 14.173, "c": 3.174}, "sites": [["Pd", "2a", 0, 0, 0], ["Pd", "4i", 0, 0.3393, 0], ["Cd", "4j", 0, 0.1709, 0.5], ["In", "2c", 0.5, 0, 0.5]]}}, "notes_on_the_results": {"notes": ["The relaxed crystal is itself among the listed phases, one from Alexandria.", "No lower state came from starting with parallel spins."]}, "run_times": {"relaxation_and_ground_state": ["The learned potential PET-MAD, first guess at the structure, which DFT may not use (6 atoms): 15 s on 4 vCPUs (AMD EPYC).", "r²SCAN single point, 5 runs (6 atoms): from 11 s (320 k-points, light settings) to 24 s (864 k-points) on 4 vCPUs (Intel Xeon), summing to 86 s.", "r²SCAN relaxation (6 atoms, 360 k-points, 6 steps): 28 s on 4 vCPUs (Intel Xeon).", "r²SCAN relaxation (6 atoms, 864 k-points, 9 steps): 25 s on 16 vCPUs (Intel Xeon).", "r²SCAN single point with band energies (6 atoms, 432 k-points, bands at 358 k-points): 9 s on 16 vCPUs (Intel Xeon).", "Together these used 18 vCPU-minutes."]}}